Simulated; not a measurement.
{"series": "Capture at the (0/-1) level of As_Ge in germanium, alone and with a neighbouring defect", "what_changes": "the neighbour", "about": "These values are gathered from the members' own records, and the series may have further members that aren't given here. A pair of members is compared in the methods that have both. The methods disagree on it if two put it in opposite orders, each by more than any stated margin, and it's otherwise too close to tell if one is within that margin. Signs are counted likewise. A percentage is null where the mean size is within the margin. Agreement between methods doesn't show that they're right.", "quantities": [{"quantity": "the level above the valence band, in eV", "methods_and_checks": ["DFT, in supercells of 120 to 224 sites, with the screened hybrid HSE06, r²SCAN with 1/ε∞ of exact exchange (DD-r²SCAN), the middle-range hybrid HISS and plain r²SCAN. Each has its own band edges and its own curves, along the line between the two charges' minima. A small v is a vacancy. HSE06's levels passed their lab check, missing 55 measured ones, mostly in Si, Ge and GaN, by 0.13 eV on average (10% of the gap), while HISS's and r²SCAN's failed it. HSE06's differences within a host missed by 0.14 eV, nearly their own mean size, its only three in oxides were about 0.4 eV too shallow, and no gate oxide or silicon nitride was checked."], "members": [{"member": "As_Ge–v_Ge", "note": "Its own record has further notes.", "HSE06": 0.17, "HISS": 0.4}, {"member": "As_Ge–C_Ge", "note": "Its own record has further notes.", "HSE06": 0.6, "DD-r²SCAN": 0.57, "HISS": 0.86, "r²SCAN": 0.4}]}, {"quantity": "the mean of the two charges' relaxation energies, in eV", "methods_and_checks": ["DFT, in supercells of 120 to 224 sites, with the screened hybrid HSE06, r²SCAN with 1/ε∞ of exact exchange (DD-r²SCAN), the middle-range hybrid HISS and plain r²SCAN. Each has its own band edges and its own curves, along the line between the two charges' minima. A small v is a vacancy. These missed their lab check: 20 in HSE06, mostly in GaN, were too large by 0.17 eV on average (53% of their mean), as an offset and not a factor, though changes within a host were good to 28%."], "members": [{"member": "As_Ge–v_Ge", "note": "Its own record has further notes."}, {"member": "As_Ge–C_Ge", "note": "Its own record has further notes."}]}, {"quantity": "the classical barrier to capturing a hole, in eV, where the level is in the gap and the curves give one under 2.5", "methods_and_checks": ["DFT, in supercells of 120 to 224 sites, with the screened hybrid HSE06, r²SCAN with 1/ε∞ of exact exchange (DD-r²SCAN), the middle-range hybrid HISS and plain r²SCAN. Each has its own band edges and its own curves, along the line between the two charges' minima. A small v is a vacancy. These missed their lab check: half of 16 in HSE06 were 0.12 to 2.3 eV where the measured activation energy is under 0.09, so a high one doesn't show that the real capture is slow."], "members": [{"member": "As_Ge–v_Ge", "note": "Its own record has further notes. HSE06's, DD-r²SCAN's and HISS's rest on an extended curve.", "HSE06": 0.06}, {"member": "As_Ge–C_Ge", "note": "Its own record has further notes. HSE06's, DD-r²SCAN's, HISS's and r²SCAN's rest on an extended curve."}]}]}